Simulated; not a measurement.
{"formula": "LaIr2Si2", "space_group": "P4/nmm", "property": "electron–phonon coupling and superconductivity", "method": {"name": "Harmonic phonons and their coupling to the electrons by linear response in r²SCAN, without spin–orbit coupling, and then the isotropic Eliashberg equations, with an assumed μ* of 0.13, the conventional value (arXiv:cond-mat/9604124), which we take at the phonons' root mean square energy", "program": "dft", "known_error": "In our tests on 39 superconductors it gave 0.3 to 5.5 times the measured transition temperature, and typically 1.3 times, on 20 its λ was typically 1.5 times the value inferred from experiment, and a few metals that hardly superconduct, or don't, got transitions of up to 12 K."}, "notes": ["The mesh of phonons stands for a supercell 12 Å wide. The electrons' smearing of 0.4 eV, with which the phonons were calculated, can hide a weak charge-density wave. For the sums over the Fermi surface, the phonons and their coupling were interpolated onto a much denser mesh.", "Spin–orbit coupling is left out, which may matter with Ir.", "Our own script gets the gap at 0 K, which is Δ and not 2Δ, from the isotropic transition by Mitrović's fit, the coherence length from that gap, and the penetration depth from λ and the plasma energy, as means over directions for a crystal without defects.", "The remaining notes are on the crystal's structure and ground state.", "A real form can lie above another if it is made at high pressure or temperature. DFT can also misrank two forms, as r²SCAN puts rutile above anatase, and hcp Co above bcc."], "values": {"electron_phonon_coupling_lambda": 0.62, "lambda_by_the_element_that_moves": {"La": 0.13, "Ir": 0.34, "Si": 0.15}, "three_lowest_branches_share_of_lambda_percent": 39, "most_strongly_coupled_share_of_the_zone_that_gives_half_of_lambda_percent": 44, "superconducting_temperature_K": 2.4, "superconducting_temperature_at_other_mu_star_K": {"0.10": 3.5, "0.16": 1.6}, "superconducting_temperature_anisotropic_K": 2.6, "superconducting_temperature_by_mcmillans_formula_K": 2.8, "superconducting_temperature_by_allen_and_dynes_formula_K": 2.9, "superconducting_gap_meV": 0.37, "gap_spread_percent": 41, "london_penetration_depth_nm": 63, "coherence_length_nm": 160, "sommerfeld_coefficient_with_phonon_enhancement_mJ_per_K2_per_mol_of_formula_units": 10, "states_of_both_spins_at_fermi_level_per_eV_per_atom": 0.53, "plasma_energy_eV": 4.0, "root_mean_square_fermi_speed_1e6_m_per_s": 0.45, "coupling_weighted_logarithmic_mean_phonon_energy_meV": 13, "coupling_weighted_root_mean_square_phonon_energy_meV": 20, "lambda_times_mean_square_phonon_energy_meV2": 250, "phonon_energy_below_which_half_of_lambda_lies_meV": 12, "highest_phonon_energy_meV": 51}, "measured": ["The measured superconducting critical temperature is 1.24 K, by heat capacity, on a polycrystal (Vališka et al., arXiv:1205.6667, 2012).", "Another published value of the superconducting critical temperature is 1.56 K (quoted by Vališka et al., arXiv:1205.6667, 2012).", "The measured Sommerfeld coefficient is 8.1 mJ/K² per mole of formula units, from the heat capacity, on a polycrystal (Vališka et al., arXiv:1205.6667, 2012).", "A measured coefficient includes the enhancement of the electrons' mass by phonons and by spin fluctuations.", "Measured: Sommerfeld coefficient 1.62 mJ/(K² mol of atoms) (from the heat capacity, on a polycrystal)."], "structure": {"origin_choice": 2, "cell": {"a": 4.202, "c": 9.97}, "sites": [["La", "2c", 0.25, 0.25, 0.2565], ["Ir", "2a", 0.75, 0.25, 0], ["Ir", "2c", 0.25, 0.25, 0.6263], ["Si", "2b", 0.75, 0.25, 0.5], ["Si", "2c", 0.25, 0.25, 0.873]], "relaxed_in": "r²SCAN", "starting_structure": "a calculated one from the Materials Project"}, "ground_state": {"method": "r²SCAN", "program": "dft", "energy_above_hull_meV_per_atom": 22, "magnetic_order": "none"}, "notes_on_the_results": {"notes": ["The anisotropic transition temperature is from equations that let the gap vary over the Fermi surface, and follow the density of states away from the Fermi level. At a quarter of that temperature, the middle 90% of the states at the Fermi level have gaps of 0.30 to 0.46 meV, a spread of 41% of their mean.", "With an eighth of the points on the mesh for the Fermi surface, λ comes out within 1%, and the transition within 0.1 K. The full mesh's density of states is within 3% of the converged one. The phonons' own mesh wasn't refined. At q = (0, 0, 0.5), q = (0.5, 0, 0.5) and q = (0.5, 0.5, 0.5) in the reciprocal axes of the cell that is given, where a distortion would double the primitive cell, the phonons are merely interpolated, so an instability there could be missed.", "The remaining notes are on the crystal's structure and ground state.", "The crystal lies 22 meV per atom above another structure of this formula, a measured one (COD 1539359) in space group I4/mmm."]}, "run_times": {"this_property": ["r²SCAN single point, 2 runs (10 atoms): 7 s (64 k-points) and 15 s (486 k-points) on 4 vCPUs (Intel Xeon).", "r²SCAN relaxation (10 atoms, 256 k-points, 5 steps): 6 s on 16 vCPUs (AMD EPYC).", "r²SCAN DFPT electron–phonon coupling with its ground state, Boltzmann resistivity and Eliashberg equations (10 atoms, 216 k-points, 8-point q-mesh, 4,096-point fine k- and q-mesh): 36 min on 60 vCPUs (Intel Xeon).", "Together these used 36 vCPU-hours."]}}